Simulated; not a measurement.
{"formula": "YBi2FeO6", "space_group": "R3", "property": "band gap", "method": {"name": "HSE06, without phonons or spin–orbit coupling, but for the values that name the coupling", "program": "dft", "known_error": "In our tests on 44 magnetic insulators of 3d metals, HSE06 missed the measured gap, mostly an edge of absorption, by 0.7 eV on average, and was usually too wide."}, "notes": ["Whether the gap is direct is judged in the zone of the magnetic cell, which is twice as large as the crystal's primitive cell and folds its bands.", "Excitations within a partly filled d shell can absorb light far below this gap.", "That is with the moments along c, and is only an estimate, since a magnet's band edges may be other states in the two methods.", "The remaining notes are on the crystal's structure and ground state.", "r²SCAN+U can choose the wrong magnetic order, or give one to a crystal that really has none."], "structure": {"cell": {"a": 5.824, "c": 14.546}, "sites": [["Y", "3a", 0, 0, 0], ["Bi", "3a", 0, 0, 0.218], ["Bi", "3a", 0, 0, 0.716], ["Fe", "3a", 0, 0, 0.5039], ["O", "9b", 0.0119, 0.4272, 0.7778], ["O", "9b", 0.05, 0.763, 0.6053]], "relaxed_in": "r²SCAN+U (U = 2.5 eV on Fe)", "starting_structure": "a calculated one from the Alexandria database"}, "values": {"band_gap_eV": 3.6, "gap_type": "indirect", "least_direct_gap_eV": 3.69, "band_gap_with_spin_orbit_eV": 3.52, "sizes_of_the_largest_moments_within_atomic_spheres_μB": {"Fe": 4.03, "O": 0.12}}, "ground_state": {"method": "r²SCAN+U", "program": "dft", "energy_above_hull_meV_per_atom": 87, "band_gap_eV": 2.72, "band_gap_with_spin_orbit_eV": 2.64, "magnetic_order": "antiferromagnetic"}, "notes_on_the_results": {"notes": ["The gap with spin–orbit coupling is HSE06's, less the 0.08 eV that the coupling takes from the gap in r²SCAN+U on this structure."]}, "run_times": {"this_property": ["HSE06 single point with band energies (20 atoms, 24 k-points, bands at 10 k-points, spin-polarised): 1.9 min on 16 vCPUs (AMD EPYC)."]}}